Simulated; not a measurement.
{"formula": "Fe2Rh4ZnAl", "space_group": "P4/mmm", "property": "orbital make-up of the electronic states", "method": {"name": "r²SCAN, with Löwdin's projections of the states", "program": "our DFT code", "known_error": "In our tests on 61 crystals, our DFT code and VASP agreed within 0.05 eV on a centre and 1 point on a share nine times in ten, but another choice of orbitals often changes a share by 10 to 60% of itself, and typically moves a centre by 0.1 eV, or by 0.3 for an early metal's d and 0.7 for a metal's p."}, "notes": ["Our DFT code projects the states on free atoms' orbitals, made orthogonal by Löwdin's method, and our own script averages over energy, so counts and shares are approximate.", "A shell's centre is the mean energy of the middle 80% of its filled states, over all its element's atoms, and its marks are the means around their 10% and 90% points. Its count includes its share of the bonds, so a formally empty shell has one too.", "In our tests against measurement (in arXiv:1505.05245 and arXiv:2007.11150), r²SCAN put the d states of Zn and Cd 1.6 to 3.2 eV too high.", "Energies are from the Fermi level, and states are counted down to −12 eV, or −17 for Zn 3d and Al 3p. A shell may have gaps between its marks, so its centre is a mean and needn't be a level. Weight in a distant band can pull a mark far out, and the centre too.", "Densities of states are of both spins, and are converged to about 5%, except beside narrow peaks and in dips. Those at the Fermi level are averaged over about 0.1 eV, so beside a steep edge they take in its tail.", "The rest of the states lies in shells that aren't named, such as most elements' outer s, or in no orbital, as between the atoms. Most metals' empty p shells aren't projected on, so their neighbours' counts and shares take in part of that weight.", "The remaining notes are on the crystal's structure and ground state.", "r²SCAN can give a metal moments that are too large, or that the real one lacks, and can choose the wrong order."], "values": {"filled_shells": {"Fe 3d": {"electrons_per_atom": 6.4, "centre_eV": -3.92, "lower_mark_eV": -5.6, "upper_mark_eV": -1.6}, "Rh 4d": {"electrons_per_atom": 8.5, "centre_eV": -2.89, "lower_mark_eV": -5.3, "upper_mark_eV": -1.1}, "Zn 3d": {"electrons_per_atom": 10.0, "centre_eV": -7.12, "lower_mark_eV": -7.3, "upper_mark_eV": -6.0}, "Al 3p": {"electrons_per_atom": 2.3, "centre_eV": -4.01, "lower_mark_eV": -6.4, "upper_mark_eV": -1.2}}, "states_at_the_fermi_level_per_eV_per_atom": 0.098, "mean_states_per_eV_per_atom_in_ranges_from_the_fermi_level": {"−1.5 to 0 eV": 0.73, "−0.3 to 0 eV": 0.12, "0 to 0.3 eV": 0.08, "0 to 1.5 eV": 0.79}, "shares_at_the_fermi_level_percent": {"Rh 4d": 43, "Fe 3d": 15, "Al 3p": 12, "Zn 3d": 1, "the rest": 30}, "states_at_the_fermi_level_per_eV_per_atom_of_its_element": {"Fe 3d": 0.059, "Rh 4d": 0.084, "Zn 3d": 0.006, "Al 3p": 0.092}}, "structure": {"cell": {"a": 4.216, "c": 5.969}, "sites": [["Fe", "1a", 0, 0, 0], ["Fe", "1d", 0.5, 0.5, 0.5], ["Rh", "4i", 0, 0.5, 0.2474], ["Zn", "1b", 0, 0, 0.5], ["Al", "1c", 0.5, 0.5, 0]], "relaxed_in": "r²SCAN", "starting_structure": "a calculated one from the Open Quantum Materials Database"}, "ground_state": {"method": "r²SCAN", "program": "our DFT code", "energy_above_hull_meV_per_atom": 0, "magnetic_order": "ferromagnetic"}, "notes_on_the_results": {"notes": ["Within 1.5 eV of the Fermi level the density of states, per eV and atom and averaged over about 0.1 eV, is highest (1.41) at +0.70 eV. Within 1.5 eV of the Fermi level it is lowest (0.073) at +0.25 eV."]}, "run_times": {"this_property": ["Our DFT code, r²SCAN single point with density of states (8 atoms, 486 k-points, 2,816-point k-mesh for the density of states, spin-polarised): 33 s on 16 vCPUs (AMD EPYC)."]}}